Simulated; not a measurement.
{"formula": "V5O12", "space_group": "C2", "property": "altermagnetism and spin splitting", "method": {"name": "r²SCAN+U (U = 1 eV on V)", "program": "dft", "known_error": "Its classing of a given order agreed with a second analysis for all 137 antiferromagnets in our tests, so it is as sure as the calculated order and structure."}, "notes": ["These values belong to the calculated collinear order, which may well not be the real one, and another order would have others.", "The remaining notes are on the crystal's structure and ground state.", "r²SCAN+U can choose the wrong magnetic order, or give one to a crystal that really has none.", "A U can give moments to a compound with one d electron that really has none, as it does the metal SrVO₃, and VO₂, whose ions really pair."], "caution": "The crystal's structure or ground state is in some doubt; see the notes after the results.", "values": {"is_altermagnet": false, "largest_spin_moment_within_a_sphere_μB": 0.77}, "structure": {"cell": {"a": 10.032, "b": 8.586, "c": 5.86, "beta": 110.25}, "sites": [["V", "2a", 0, 0, 0], ["V", "4c", 0.2001, 0.6615, 0.9807], ["V", "4c", 0.2191, 0.4819, 0.5066], ["O", "4c", 0.0999, 0.9939, 0.3267], ["O", "4c", 0.1244, 0.1659, 0.9512], ["O", "4c", 0.1329, 0.567, 0.6968], ["O", "4c", 0.1332, 0.8423, 0.9565], ["O", "4c", 0.1575, 0.5576, 0.2036], ["O", "4c", 0.1818, 0.302, 0.4836]], "relaxed_in": "r²SCAN+U (U = 1 eV on V)", "starting_structure": "a calculated one from the Alexandria database"}, "ground_state": {"method": "r²SCAN+U", "program": "dft", "energy_above_hull_meV_per_atom": 48, "magnetic_order": "antiferromagnetic"}, "notes_on_the_results": {"notes": ["In the calculated order, spins are parallel out to 5.86 Å, and opposed in all of the V1–V1 pairs at 6.60 Å and in all at 7.59 Å. An element's sites are numbered as they come in the structure. The real crystal's pattern can be another.", "It isn't an altermagnet, since a translation takes one spin's atoms to the other's, which makes the two spins' bands the same at every k-point. None of the orders that were searched is one.", "The remaining notes are on the crystal's structure and ground state.", "Another structure of this formula, one from the Materials Project in space group P2_1/c, lies 21 meV per atom below the crystal."]}}